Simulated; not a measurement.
{"formula": "Ag4HgGe2S7", "space_group": "Cc", "property": "point defect", "of": {"defect": "Hg on Ge's site", "site": ["Ge", "4a", 0.3487, 0.3291, 0.7844]}, "method": {"name": "r²SCAN supercell at one k-point, searched from several starting structures in PBEsol, corrected for its size, and set against HSE06's band edges", "program": "VASP 6.6.1, with our DFT code for the band edges and the permittivity, and pydefect 0.10.1 for the correction", "known_error": "This sort of defect wasn't checked systematically, but donors' levels deeper than 0.1 eV were 0.4 eV from measured ones on average, and anion vacancies' 0.6 eV; formation energies were 0.5 eV off for Schottky and Frenkel pairs, nearly all in halides, and a like calculation of neutral oxygen vacancies was 0.8 eV off."}, "notes": ["This Hg has no valence electron left to give once the defect's charge is −2, so at 0 the further holes are on the host's atoms, some of which may have formed a new bond. Only the nearest neighbours are listed, so longer bonds may be left out.", "The remaining notes are on the crystal's structure and ground state.", "r²SCAN puts Cu's and Ag's filled d levels too high, so such a compound's gap is typically 0.6 to 1.1 eV too narrow, and can close."], "caution": "Some of these results are doubtful; see the notes after them.", "structure": {"cell": {"a": 17.621, "b": 6.818, "c": 10.585, "beta": 92.79}, "sites": [["Ag", "4a", 0, 0.1067, 0], ["Ag", "4a", 0.0644, 0.2815, 0.3645], ["Ag", "4a", 0.2144, 0.3136, 0.0716], ["Ag", "4a", 0.2775, 0.1711, 0.4555], ["Hg", "4a", 0.4293, 0.1648, 0.186], ["Ge", "4a", 0.1385, 0.179, 0.7119], ["Ge", "4a", 0.3487, 0.3291, 0.7844], ["S", "4a", 0.0495, 0.3299, 0.8215], ["S", "4a", 0.1074, 0.1254, 0.1683], ["S", "4a", 0.1638, 0.3384, 0.5404], ["S", "4a", 0.2439, 0.1703, 0.8556], ["S", "4a", 0.3147, 0.3594, 0.2522], ["S", "4a", 0.3902, 0.1855, 0.6122], ["S", "4a", 0.4342, 0.2882, 0.9418]], "relaxed_in": "r²SCAN", "starting_structure": "a calculated one from the Materials Project"}, "values": {"host_band_gap_eV": 1.62, "stable_charges": [0, -2], "further_charges_may_be_stable": true, "transition_levels": [{"charges": "0/-2", "above_valence_band_eV": 0.59, "below_conduction_band_eV": 1.04}], "formation_energy_with_fermi_level_at_valence_band_top_eV": {"0": 1.79, "-2": 2.97}, "formation_energy_with_fermi_level_in_mid_gap_eV": 1.34, "growth_for_these_energies": {"favours_the_defect": "most", "chemical_potentials_from_elements_at_0_K_eV": {"Hg": -0.59, "Ge": -1.28}, "in_equilibrium_with": ["elemental S", "solid Ag₂HgGeS₄ from the Materials Project", "solid Ag₈GeS₆ from the Materials Project"]}, "opposite_growth": {"chemical_potentials_from_elements_at_0_K_eV": {"Hg": 0.0, "Ge": -0.03}, "in_equilibrium_with": ["elemental Hg", "solid Ag₂GeS₃ from our own calculations", "solid GeS₂ from the Materials Project"], "adds_to_formation_energy_eV": 0.66}}, "ground_state": {"method": "r²SCAN", "program": "our DFT code", "energy_above_hull_meV_per_atom": 3, "magnetic_order": "none"}, "notes_on_the_results": {"notes": ["Charges from +2 to −2 were calculated, in a supercell of 84 atoms whose images lie 10.6 Å apart. There, at one mean-value k-point, away from Γ, VASP relaxed 16 defect structures with PBEsol, and then, with r²SCAN, the best at each charge that the defect held. A relaxation stops, often at its first step in the second functional, once it is predicted to gain under 4 meV more in the first or 8 meV in the second, and that gain is counted. One that runs out of steps may have up to 50 meV left. The size correction (after Kumagai and Oba) uses a static permittivity of 11.6 to 14.5 by axis. Of two sites it is on the one that is lowest at a charge of −2, by 0.61 eV in PBEsol. Its other charges were started only there, and on another site its levels may differ.", "Aligned by the mean electrostatic potential, HSE06's valence-band top lies 0.49 eV below r²SCAN's, and its conduction-band bottom 0.21 eV above r²SCAN's, whose gap is 0.92 eV with the supercell's settings. These values leave out spin–orbit coupling, which hardly changes the ground state's gap. Unless it is said below, a deep level stays put while those edges move, so its depth changes by that edge's shift.", "The level (0/−2) takes more than one electron at once, but there the charge −1 lies 0.00 eV higher with its hole self-trapped (and its self-interaction taken out), so near that a negative U isn't shown. It isn't clear whether one of its orbitals shifts with a band edge from r²SCAN to HSE06, which leaves its donor level (between 1.16 and 1.63 eV below the conduction-band bottom) unsettled.", "At a charge of −2, it has 4 S at 2.45 to 2.67 Å, where Ge had 4 S at 2.21 to 2.30 Å, and lies 0.4 Å off the site. At a charge of 0, it has 3 S at 2.35 to 2.83 Å, where Ge had 4 S at 2.21 to 2.30 Å (of which 1 S is now 2.95 Å away), and lies 1.3 Å off the site, and 3 S atoms have moved 0.7 to 0.9 Å off their sites.", "These energies put the crystal 3 meV per atom above its competing phases of other formulas, which is within the functional's error, so it is taken as level with them, which narrows the chemical potentials' range or fixes them.", "The following capture's numbers are only for information, and aren't settled, since one of its two states is never stable. At a charge of −1 the defect can capture an electron from the conduction-band bottom, which frees 1.04 eV. The atoms then move, by 8.1 amu^½ Å in mass-weighted distance, and give 0.29 eV to phonons, so the emission peaks at 0.75 eV. Of that relaxation, 0.10 eV is the correction for the cell's size, mostly for the ions' polarisation beyond it. The motion and its forces are only those within the cell. By the forces that set off that motion, the phonons' mean energy is 22 meV, and so the Huang–Rhys factor is 13. That makes the band 0.19 eV wide at half its height in the cold, and 0.30 eV at 300 K. The two states' parabolas cross 0.49 eV up, which is the classical barrier to capture without light. Any error in HSE06's gap passes into these energies. This capture is at the level (−1/−2), 0.58 eV above the valence-band top and 1.04 eV below the conduction-band bottom. That isn't among the levels above, since the state at a charge of −1 misses being stable by 0.00 eV where it comes nearest. In that state the hole traps itself. 29% of its orbital is on one Ag, with 31% in all on two S nearby. The Ag's 4 bonds to S, of 2.47 to 2.74 Å, change by between −0.11 and +0.12 Å. The Ag moves 0.24 Å relative to those neighbours.", "At a charge of +1, r²SCAN's own state would be stable. It is left out, since this method can't put a further hole's energy on the same footing as the trapped first one's, so the defect may well turn positive.", "These further numbers aren't settled. A state at a charge of +1 isn't counted, since this method can't put a further, loosely held hole on the same footing as the trapped first one. If it is counted, then by r²SCAN's own states, at +2, +1, 0, −1 and −2, without the trapped one, (+1/0) lies 0.47 eV above the valence-band top.", "With the Fermi level at the valence-band top, the formation energy is 2.38 eV at a charge of −1. By these runs that charge is never stable.", "With the Fermi level less than 0.14 eV below the conduction-band bottom its energy is below zero, so it would form until it had pushed the Fermi level back."]}, "run_times": {"this_property": ["Our DFT code, HSE06 single point with band energies (28 atoms, 30 k-points, bands at 3 k-points): 9.1 min on 32 vCPUs (AMD EPYC).", "Our DFT code, r²SCAN single point with band energies (28 atoms, 30 k-points, bands at 4 k-points): 18 s on 16 vCPUs (AMD EPYC).", "Our DFT code, r²SCAN DFPT Γ-point phonons, permittivity and Born charges with their ground state (28 atoms, 45 k-points, 144-point k-mesh for the density and further k-points of its own for the field's response): 14 min on 16 vCPUs (AMD EPYC).", "Our DFT code, r²SCAN DFPT Γ-point phonons with their ground state (28 atoms, 162 k-points): 23 min on 16 vCPUs (AMD EPYC).", "pydefect, finite-size charge corrections, 19 runs: 2 to 7 s each on 4 vCPUs, summing to 52 s.", "Its runs, timed or not, include those on the perfect crystal, and any on an element, but not those behind its hull of competing phases."]}}